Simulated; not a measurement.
{"formula": "SrCaCu2Sb2", "space_group": "P-3m1", "property": "relaxed structure and formation energy", "method": {"name": "r²SCAN", "program": "dft", "known_error": "On compounds other than oxides and halides in our tests, it missed measured formation enthalpies by 0.06 eV per atom and volumes by 1.6% on average. Its competing phases and elements may have used one too. Put on one zero, their energies agreed within 0.13 meV per atom in nine of ten, but about one magnetic run in fifty ended in another state."}, "notes": ["A learned potential took the relaxation's first steps, and DFT finished it. No distortion of lower symmetry was looked for, except any that an order of spins or orbitals brings, so the crystal may be unstable against one.", "The hull is built from a list of measured and predicted phases of these elements, in the same method. Most of those were relaxed by a learned potential and then loosely by DFT, which in a few left the potential's cell as it was.", "In our tests the cohesive energies of 22 transition metals missed by 0.4 eV per atom on average, and a compound carries its elements' errors in proportion.", "Our list of phases has no other structure of this formula, so none was compared."], "caution": "Some of these results are doubtful; see the notes after them.", "values": {"formation_energy_eV_per_atom": -0.814, "energy_above_hull_meV_per_atom": 0, "cohesive_energy_eV_per_atom": 3.61, "band_gap_eV": 0.0, "states_at_fermi_level_per_eV_per_atom": 0.018, "unenhanced_sommerfeld_coefficient_mJ_per_K2_per_mol_of_atoms": 0.04, "density_g_per_cm3": 5.59, "volume_Å3_per_atom": 24.68, "magnetic_order": "none", "formation_energy_with_spin_orbit_eV_per_atom": -0.813, "band_gap_with_spin_orbit_eV": 0.0, "states_at_fermi_level_with_spin_orbit_per_eV_per_atom": null, "dimensions_of_bonding": 3, "is_polar": false, "nearest_neighbours_Å": {"Cu–Sb": 2.58, "Ca–Cu": 3.25, "Sr–Sb": 3.41}, "neighbours": {"Sr": "6 Sb at 3.41 Å and 6 Cu at 3.46 Å", "Ca": "6 Cu at 3.25 Å and 6 Sb at 3.29 Å", "Cu": "3 Sb at 2.58 Å, 3 Ca at 3.25 Å and 3 Sr at 3.46 Å", "Sb": "3 Cu at 2.58 Å, 3 Ca at 3.29 Å and 3 Sr at 3.41 Å"}, "lowest_mixture_of_other_formulas": [{"formula": "CaCuSb", "space_group": "P6_3/mmc", "share_of_atoms": 0.5, "formation_energy_eV_per_atom": -0.791, "structure_is_from": "the Materials Project"}, {"formula": "SrCuSb", "space_group": "P6_3/mmc", "share_of_atoms": 0.5, "formation_energy_eV_per_atom": -0.835, "structure_is_from": "the Materials Project"}], "energy_above_that_mixture_meV_per_atom": -1}, "structure": {"cell": {"a": 4.473, "c": 8.546}, "sites": [["Sr", "1a", 0, 0, 0], ["Ca", "1b", 0, 0, 0.5], ["Cu", "2d", "1/3", "2/3", 0.2691], ["Sb", "2d", "1/3", "2/3", 0.7389]], "relaxed_in": "r²SCAN", "before_relaxation": {"source": "a calculated one from the Open Quantum Materials Database", "space_group": "P-3m1", "cell": {"a": 4.517, "c": 8.458}, "sites": [["Sr", "1a", 0, 0, 0], ["Ca", "1b", 0, 0, 0.5], ["Cu", "2d", "1/3", "2/3", 0.2678], ["Sb", "2d", "1/3", "2/3", 0.7388]]}}, "notes_on_the_results": {"notes": ["The values with spin–orbit coupling rest on a further run, with no atom moved. All the others leave it out. The states vary steeply with energy near the Fermi level, so their average can be far from the density at that level itself.", "The states at the Fermi level are averaged over about 0.1 eV. The mesh of k-points doesn't resolve so few, so they and the Sommerfeld coefficient are only rough.", "The formation energy is relative to fcc Sr (ferromagnetic in r²SCAN, unlike the real metal; the moments lower it by about 8 meV per atom), fcc Ca, fcc Cu and rhombohedral Sb.", "The relaxed crystal is itself among the listed phases, one from OQMD.", "No lower state came from starting with parallel spins.", "Any gap is under 0.05 eV, as the valence and conduction bands touch or nearly do.", "With spin–orbit coupling it has no gap, as the valence and conduction bands overlap by at least 0.09 eV.", "Its bands, in r²SCAN, touch or overlap only slightly, and that functional can close a real gap."]}, "run_times": {"relaxation_and_ground_state": ["The learned potential PET-MAD, first guess at the structure, which DFT may not use (6 atoms): 20 s on 4 vCPUs (AMD EPYC).", "r²SCAN single point, 6 runs (6 atoms): from 8 s (75 k-points, spin-polarised) to 17 s (726 k-points) on 4 vCPUs (AMD EPYC), summing to 66 s.", "r²SCAN relaxation (6 atoms, 196 k-points, 4 steps): 9 s on 4 vCPUs (AMD EPYC).", "r²SCAN single point with band energies, 2 runs (6 atoms, 375 k-points): 8 s (bands at 15 k-points) and 28 s (bands at 209 k-points) on 4 vCPUs (AMD EPYC).", "r²SCAN single point with band energies (6 atoms, 375 k-points, bands at 588 k-points): 17 s on 16 vCPUs (AMD EPYC).", "r²SCAN single point with density of states (6 atoms, 196 k-points, 1,568-point k-mesh for the density of states): 17 s on 4 vCPUs (AMD EPYC).", "r²SCAN+SOC single point with density of states (6 atoms, 196 k-points, 1,568-point k-mesh for the density of states): 23 s on 16 vCPUs (AMD EPYC).", "r²SCAN+SOC single point with band energies (6 atoms, 196 k-points, bands at 10 k-points): 13 s on 16 vCPUs (AMD EPYC).", "Together these used 24 vCPU-minutes."]}}